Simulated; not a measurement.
{"formula": "Sr2MgPt2Al", "space_group": "Ibam", "property": "orbital make-up of the electronic states", "method": {"name": "r²SCAN, with Löwdin's projections of the states", "program": "our DFT code", "known_error": "In our tests on 61 crystals, our DFT code and VASP agreed within 0.05 eV on a centre and 1 point on a share nine times in ten, but another choice of orbitals often changes a share by 10 to 60% of itself, and typically moves a centre by 0.1 eV, or by 0.3 for an early metal's d and 0.7 for a metal's p."}, "notes": ["Our DFT code projects the states on free atoms' orbitals, made orthogonal by Löwdin's method, and our own script averages over energy, so counts and shares are approximate.", "A shell's centre is the mean energy of the middle 80% of its filled states, over all its element's atoms, and its marks are the means around their 10% and 90% points. Its count includes its share of the bonds, so a formally empty shell has one too.", "Energies are from the Fermi level, and states are counted down to −12 eV, or −17 for Al 3p. A shell may have gaps between its marks, so its centre is a mean and needn't be a level. Weight in a distant band can pull a mark far out, and the centre too.", "Densities of states are of both spins, and are converged to about 5%, except beside narrow peaks and in dips. Those at the Fermi level are averaged over about 0.1 eV, so beside a steep edge they take in its tail.", "The rest of the states lies in shells that aren't named, such as most elements' outer s, or in no orbital, as between the atoms. Most metals' empty p shells aren't projected on, so their neighbours' counts and shares take in part of that weight.", "The empty d shell of Sr is projected on for the shares, and not for the counts.", "The d shell of Sr is wide enough to take in part of the neighbours' states, so its weight at the Fermi level can be too high.", "These states are calculated without spin–orbit coupling, which would split Pt 5d."], "values": {"filled_shells": {"Pt 5d": {"electrons_per_atom": 9.4, "centre_eV": -3.35, "lower_mark_eV": -4.3, "upper_mark_eV": -2.7}, "Al 3p": {"electrons_per_atom": 2.3, "centre_eV": -3.62, "lower_mark_eV": -6.2, "upper_mark_eV": -0.3}}, "states_at_the_fermi_level_per_eV_per_atom": 0.5, "mean_states_per_eV_per_atom_in_ranges_from_the_fermi_level": {"−1.5 to 0 eV": 0.38, "−0.3 to 0 eV": 0.46, "0 to 0.3 eV": 0.55, "0 to 1.5 eV": 0.55}, "shares_at_the_fermi_level_percent": {"Sr 4d": 32, "Al 3p": 24, "Pt 5d": 13, "the rest": 31}, "states_at_the_fermi_level_per_eV_per_atom_of_its_element": {"Sr 4d": 0.48, "Pt 5d": 0.19, "Al 3p": 0.73}}, "structure": {"cell": {"a": 6.148, "b": 15.091, "c": 6.22}, "sites": [["Sr", "8j", 0.2462, 0.1731, 0], ["Mg", "4a", 0, 0, 0.25], ["Pt", "8j", 0.2273, 0.4039, 0], ["Al", "4b", 0.5, 0, 0.25]], "relaxed_in": "r²SCAN", "starting_structure": "a calculated one from the Alexandria database"}, "ground_state": {"method": "r²SCAN", "program": "our DFT code", "energy_above_hull_meV_per_atom": 1, "magnetic_order": "none"}, "notes_on_the_results": {"notes": ["Within 1.5 eV of the Fermi level the density of states, per eV and atom and averaged over about 0.1 eV, is highest (0.65) at +0.60 eV. Within 1.5 eV of the Fermi level it is lowest (0.23) at −0.45 eV."]}, "run_times": {"this_property": ["Our DFT code, r²SCAN single point with density of states, 2 runs (12 atoms, 6×6×6 k-mesh, 12×12×12 k-mesh for the density of states): 46 to 51 s each on 16 vCPUs (AMD EPYC).", "Of these, the runs added for the analysis of the shells (methods run: r²SCAN) used 12 vCPU-minutes.", "Of these, the runs added for the analysis of the Fermi level (methods run: r²SCAN) used 14 vCPU-minutes.", "A calculation may also rest on runs that weren't added for it."]}}